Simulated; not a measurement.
{"formula": "W2MoTe2Se4", "space_group": "P-6m2", "property": "band gap under pressure", "method": {"name": "r²SCAN+rVV10, from cells of slightly less and more volume with the shape and atoms relaxed, at 0 K", "program": "dft", "known_error": "In our tests of r²SCAN on nine mostly stiff crystals without moments, the gap's dE/d ln V was on average 1.0 eV from the measured one and its dE/dP 7 meV per GPa, though a soft crystal's error per GPa can be many times that."}, "notes": ["Its molecules, chains or layers are only weakly bound to one another, so the modulus, and any slope per GPa, is rough.", "The slopes leave out spin–orbit coupling, which can change them.", "The remaining notes are on the crystal's structure and ground state.", "Without spin–orbit coupling, a narrow gap in r²SCAN+rVV10 of a compound of Sb, Te, Hg or Tl can be too wide as well as too narrow."], "caution": "Some of these results are doubtful; see the notes after them.", "values": {"gap_slope_with_pressure_meV_per_GPa": 15.7, "gap_slope_with_log_volume_eV": -0.52, "least_direct_gap_slope_with_log_volume_eV": -1.63, "hydrostatic_bulk_modulus_GPa": 33.5}, "structure": {"cell": {"a": 3.372, "c": 20.915}, "sites": [["W", "2g", 0, 0, 0.3295], ["Mo", "1c", "1/3", "2/3", 0], ["Te", "2g", 0, 0, 0.089], ["Se", "2h", "1/3", "2/3", 0.251], ["Se", "2h", "1/3", "2/3", 0.4079]], "relaxed_in": "r²SCAN+rVV10", "starting_structure": "a calculated one from the Alexandria database"}, "ground_state": {"method": "r²SCAN+rVV10", "program": "dft", "energy_above_hull_meV_per_atom": 40, "band_gap_eV": 0.88, "band_gap_with_spin_orbit_eV": 0.81, "magnetic_order": "none"}, "notes_on_the_results": {"notes": ["With 2% less and more volume (steps of 0.02 in ln V), and the shape and atoms relaxed, the pressure changes by +0.76 and −0.58 GPa, which is a bulk modulus of 33.5 GPa. Each 1% of volume changes a by 0.13% and c by 0.74%.", "The r²SCAN+rVV10 gap changes by +11 meV when squeezed and by −10 meV when stretched, so dE/d ln V is −0.52 eV and dE/dP is 15.7 meV per GPa.", "The least direct gap changes by +32 meV when squeezed and by −33 meV when stretched, so its dE/d ln V is −1.63 eV and its dE/dP is 48.7 meV per GPa.", "Its elastic constants didn't settle whether the structure is mechanically stable, and these results are for it with its symmetry kept.", "A slope of under 1 eV in the volume is within the method's error, so even its sign is unsure."]}, "run_times": {"this_property": ["r²SCAN+rVV10 relaxation in a fixed cell, 7 runs (9 atoms, 242 k-points): from 9 s (1 step) to 22 s (5 steps) on 16 vCPUs (AMD EPYC), summing to 1.8 min.", "r²SCAN+rVV10 single point with band energies, 3 runs (9 atoms, 162 k-points, bands at 34 k-points): 23 s each on 4 vCPUs (AMD EPYC), summing to 69 s.", "Together these used 33 vCPU-minutes."]}}